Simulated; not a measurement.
{"formula": "Ba2PaAs3", "space_group": "C2/m", "property": "orbital make-up of the electronic states", "method": {"name": "r²SCAN+rVV10, with Löwdin's projections of the states", "program": "our DFT code", "known_error": "In our tests on 61 crystals, our DFT code and VASP agreed within 0.05 eV on a centre and 1 point on a share nine times in ten, but another choice of orbitals often changes a share by 10 to 60% of itself, and typically moves a centre by 0.1 eV, or by 0.3 for an early metal's d and 0.7 for a metal's p."}, "notes": ["Our DFT code projects the states on free atoms' orbitals, made orthogonal by Löwdin's method, and our own script averages over energy, so counts and shares are approximate.", "A shell's centre is the mean energy of the middle 80% of its filled states, over all its element's atoms, and its marks are the means around their 10% and 90% points. Its count includes its share of the bonds, so a formally empty shell has one too.", "Energies are from the valence-band top, and states are counted down to −12 eV, or −17 for Ba 5p, Pa 6d, As 4s and As 4p. A shell may have gaps between its marks, so its centre is a mean and needn't be a level. Weight in a distant band can pull a mark far out, and the centre too.", "In reality the 5f states of Pa are much changed by spin–orbit coupling and by correlation, which are left out, so their figures are only a rough guide.", "The shares of the highest filled and the lowest empty state are means over any states that are degenerate with them. Those within 0.3 eV can differ, since a flatter band nearby can outweigh that state.", "The rest of the states lies in shells that aren't named, such as most elements' outer s, or in no orbital, as between the atoms. Most metals' empty p shells aren't projected on, so their neighbours' counts and shares take in part of that weight.", "The empty d shell of Ba is projected on for the shares, and not for the counts.", "The d shells of Ba and Pa are wide enough to take in part of the neighbours' states, so their weight in the filled states can be too high.", "These states are calculated without spin–orbit coupling, which would split Ba 5p.", "The remaining notes are on the crystal's structure and ground state.", "Few compounds of Pa have been made, so a missing competing phase is likelier than usual."], "caution": "The crystal's structure or ground state is in some doubt; see the notes after the results.", "values": {"filled_shells": {"Ba 5p": {"electrons_per_atom": 6.0, "centre_eV": -12.71, "lower_mark_eV": -13.1, "upper_mark_eV": -11.7}, "Pa 6d": {"electrons_per_atom": 2.9, "centre_eV": null, "lower_mark_eV": null, "upper_mark_eV": -0.8}, "Pa 5f": {"electrons_per_atom": 1.6, "centre_eV": -0.54, "lower_mark_eV": -2.0, "upper_mark_eV": -0.2}, "As 4s": {"electrons_per_atom": 1.6, "centre_eV": -9.09, "lower_mark_eV": -10.2, "upper_mark_eV": -8.5}, "As 4p": {"electrons_per_atom": 4.2, "centre_eV": -1.15, "lower_mark_eV": -2.3, "upper_mark_eV": -0.3}}, "shares_within_0.3_eV_of_the_valence_band_top_percent": {"As 4p": 62, "Pa 5f": 22, "Ba 5d": 10, "Pa 6d": 2, "the rest": 4}, "shares_within_0.3_eV_of_the_conduction_band_bottom_percent": {"Pa 5f": 42, "Ba 5d": 39, "Pa 6d": 13, "As 4p": 2, "the rest": 3}, "shares_of_the_highest_filled_state_percent": {"As 4p": 67, "Pa 5f": 17, "Ba 5d": 10, "the rest": 5}, "shares_of_the_lowest_empty_state_percent": {"Ba 5d": 59, "Pa 6d": 25, "Pa 5f": 8, "As 4p": 2, "the rest": 6}}, "structure": {"cell": {"a": 7.685, "b": 13.291, "c": 7.888, "beta": 109.04}, "sites": [["Ba", "2a", 0, 0, 0], ["Ba", "2d", 0, 0.5, 0.5], ["Ba", "4g", 0, 0.3405, 0], ["Pa", "4h", 0, 0.1677, 0.5], ["As", "4i", 0.2002, 0, 0.7074], ["As", "8j", 0.2441, 0.1848, 0.289]], "relaxed_in": "r²SCAN+rVV10", "starting_structure": "a calculated one from the Alexandria database"}, "ground_state": {"method": "r²SCAN+rVV10", "program": "our DFT code", "energy_above_hull_meV_per_atom": 0, "magnetic_order": "none"}, "notes_on_the_results": {"notes": ["Part of Pa 6d lies far down, among the s bands, which pull its lower mark down to −9.2 eV, and can pull its centre too, which comes out at −2.61 eV, so neither is given as a value.", "The highest energy at which Ba 5p holds most of the states is −12.31 eV, and the next band begins 2.20 eV above that.", "The remaining notes are on the crystal's structure and ground state.", "At its size, the gap in r²SCAN+rVV10 is typically 20 to 40% too narrow, by our tests, and can be under half the real one."]}, "run_times": {"this_property": ["Our DFT code, r²SCAN+rVV10 single point with density of states, 2 runs (12 atoms, 100 k-points, 648-point k-mesh for the density of states): 35 s to 2.5 min each on 16 vCPUs.", "Of these, the runs added for the analysis of the shells (methods run: r²SCAN+rVV10) used 9.3 vCPU-minutes.", "Of these, the runs added for the analysis of the band edges (methods run: r²SCAN+rVV10) used 41 vCPU-minutes.", "A calculation may also rest on runs that weren't added for it."]}}